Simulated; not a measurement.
{"formula": "SrCa2PdO5", "space_group": "Immm", "property": "electric field gradients and quadrupole couplings", "method": {"name": "r²SCAN", "program": "dft", "known_error": "In our tests on 74 crystals, 83 quadrupole couplings of various elements lay typically 10% from the measured ones, and within 25% four times in five, though small ones can be far off."}, "notes": ["The gradients are for atoms at rest. Vzz is the tensor's principal value of largest size. A coupling is the size of eQVzz/h, for the isotope's tabulated quadrupole moment Q (Stone, IAEA, INDC(NDS)-0833, 2021). A site's number counts its element's sites in the structure's order."], "caution": "The crystal's structure or ground state is in some doubt; see the notes after the results.", "values": {"sites": {"Sr": {"Vzz_1e21_V_per_m2": 6.1, "asymmetry": 0.23, "isotope": "87Sr", "quadrupole_coupling_size_MHz": 45.0, "highest_NQR_line_MHz": 7.47}, "Ca": {"Vzz_1e21_V_per_m2": -2.81, "asymmetry": 0.45, "isotope": "43Ca", "quadrupole_coupling_size_MHz": 2.78, "highest_NQR_line_MHz": 0.583}, "Pd": {"Vzz_1e21_V_per_m2": null}, "O1": {"Vzz_1e21_V_per_m2": 19.0, "asymmetry": 0.04, "Vzz_axis": "along a (towards a neighbouring Pd)", "isotope": "17O", "quadrupole_coupling_size_MHz": 11.8, "highest_NQR_line_MHz": 3.53}, "O2": {"Vzz_1e21_V_per_m2": 11.2, "asymmetry": 0.19, "Vzz_axis": "towards a neighbouring Pd", "isotope": "17O", "quadrupole_coupling_size_MHz": 6.96, "highest_NQR_line_MHz": 2.07}}}, "structure": {"cell": {"a": 3.834, "b": 5.657, "c": 11.134}, "sites": [["Sr", "2a", 0, 0, 0], ["Ca", "4j", 0.5, 0, 0.2899], ["Pd", "2c", 0.5, 0.5, 0], ["O", "2d", 0.5, 0, 0.5], ["O", "8l", 0, 0.2427, 0.3677]], "relaxed_in": "r²SCAN", "starting_structure": "a calculated one from the Alexandria database"}, "ground_state": {"method": "r²SCAN", "program": "dft", "energy_above_hull_meV_per_atom": 58, "magnetic_order": "none"}, "notes_on_the_results": {"notes": ["In 10²¹ V/m², Vzz comes out as +4.78 (asymmetry 0.76) at Pd. That isn't given as a value, since it's what is left of large parts that cancel, on which our codes have disagreed.", "By Löwdin's projections, O1's p orbital along the axis of Vzz holds 1.37 electrons, and the two across it 1.82 each on average; O2's p orbital along the axis of Vzz holds 1.46 electrons, and the two across it 1.76 each on average. These counts move charge from anions to cations, so they compare only between sites with like neighbours, and to about 0.03 electron. In our tests such counts followed large changes of a gradient, but not always those of about 10%.", "The remaining notes are on the crystal's structure and ground state.", "In r²SCAN, a gap as narrow as this crystal's is often half the real one, or less."]}, "run_times": {"this_property": ["r²SCAN single point with electric field gradients (9 atoms, 320 k-points): 10 s on 4 vCPUs (AMD EPYC).", "r²SCAN single point (9 atoms, 320 k-points): 14 s on 4 vCPUs (AMD EPYC).", "Together these used 96 vCPU-seconds."]}}